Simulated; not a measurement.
{"formula": "LaAu2Al2", "space_group": "I4/mmm", "property": "relaxed structure and formation energy", "method": {"name": "r²SCAN", "program": "our DFT code", "known_error": "On alloys and other crystals with few anions or none in our tests, it missed measured formation enthalpies by 0.05 eV per atom and volumes by 1.5% on average. Its competing phases and elements may have used any of our builds. Put on one zero, their energies agreed within 0.13 meV per atom in nine of ten, but about one magnetic run in fifty ended in another state."}, "notes": ["A learned potential took the relaxation's first steps, and DFT finished it. No distortion of lower symmetry was looked for, except any that an order of spins or orbitals brings, so the crystal may be unstable against one.", "The values with spin–orbit coupling rest on a further run, with no atom moved. All the others leave it out. In our tests on six compounds, our DFT code and VASP differed by 0.01 eV per atom on average in the coupling's effect on the formation energy.", "The hull is built from a list of measured and predicted phases of these elements, in the same method. Most of those were relaxed by a learned potential and then loosely by DFT, which in a few left the potential's cell as it was.", "In our tests the cohesive energies of 22 transition metals missed by 0.4 eV per atom on average, and a compound carries its elements' errors in proportion.", "The states at the Fermi level are averaged over about 0.1 eV.", "The formation energy is relative to double hcp La, fcc Au and fcc Al."], "values": {"formation_energy_eV_per_atom": -0.826, "energy_above_hull_meV_per_atom": 0, "cohesive_energy_eV_per_atom": 4.42, "band_gap_eV": 0.0, "states_at_fermi_level_per_eV_per_atom": 0.46, "unenhanced_sommerfeld_coefficient_mJ_per_K2_per_mol_of_atoms": 1.09, "density_g_per_cm3": 9.27, "volume_Å3_per_atom": 21.01, "magnetic_order": "none", "formation_energy_with_spin_orbit_eV_per_atom": -0.866, "band_gap_with_spin_orbit_eV": 0.0, "states_at_fermi_level_with_spin_orbit_per_eV_per_atom": 0.45, "dimensions_of_bonding": 3, "is_polar": false, "nearest_neighbours_Å": {"Au–Al": 2.58, "La–Au": 3.37}, "neighbours": {"La": "8 Au at 3.37 Å and 8 Al at 3.54 Å", "Au": "4 Al at 2.58 Å, 1 Au at 2.79 Å and 4 La at 3.37 Å", "Al": "4 Au at 2.58 Å, 4 Al at 3.06 Å and 4 La at 3.54 Å [distorted cuboctahedron]"}, "lowest_mixture_of_other_formulas": [{"formula": "La2Au3Al5", "space_group": "Ibam", "share_of_atoms": 0.615, "formation_energy_eV_per_atom": -0.779, "structure_is_from": "OQMD"}, {"formula": "La2Au6Al3", "space_group": "R-3c", "share_of_atoms": 0.339, "formation_energy_eV_per_atom": -0.79, "structure_is_by_analogy": true}, {"formula": "LaAu2", "space_group": "Imma", "share_of_atoms": 0.046, "formation_energy_eV_per_atom": -0.883, "structure_is_from": "the Materials Project"}], "energy_above_that_mixture_meV_per_atom": -39}, "structure": {"cell": {"a": 4.333, "c": 11.195}, "sites": [["La", "2a", 0, 0, 0], ["Au", "4e", 0, 0, 0.3753], ["Al", "4d", 0, 0.5, 0.25]], "relaxed_in": "r²SCAN", "before_relaxation": {"source": "a calculated one from the Open Quantum Materials Database", "space_group": "I4/mmm", "cell": {"a": 4.349, "c": 11.273}, "sites": [["La", "2a", 0, 0, 0], ["Au", "4e", 0, 0, 0.3757], ["Al", "4d", 0, 0.5, 0.25]]}}, "notes_on_the_results": {"notes": ["Another structure of this formula, one built by analogy with a form of PrAu₂Al₂, in space group P4/nmm, lies 4 meV per atom below the crystal, which counts as a tie, and has nearly the same volume.", "No lower state came from starting with parallel or opposed spins."]}, "run_times": {"relaxation_and_ground_state": ["The learned potential PET-MAD, first guess at the structure, which DFT may not use (5 atoms): 13 s on 4 vCPUs (AMD EPYC).", "Our DFT code, r²SCAN single point, 8 runs: from 6 s (5 atoms, 288 k-points, light settings) to 20 s (10 atoms, 144 k-points, spin-polarised, light settings) on 4 vCPUs (AMD EPYC), summing to 83 s.", "Our DFT code, r²SCAN single point (10 atoms, 144 k-points, spin-polarised, light settings): 7 s on 16 vCPUs (AMD EPYC).", "Our DFT code, r²SCAN relaxation, 2 runs (5 atoms): 9 s (400 k-points, 6 steps) and 17 s (864 k-points, 5 steps) on 4 vCPUs (AMD EPYC).", "Our DFT code, r²SCAN single point with band energies (5 atoms, 512 k-points, bands at 184 k-points): 13 s on 4 vCPUs (AMD EPYC).", "Our DFT code, r²SCAN single point with density of states (5 atoms, 243 k-points, 1,944-point k-mesh for the density of states): 11 s on 4 vCPUs (AMD EPYC).", "Our DFT code, r²SCAN+SOC single point with density of states (5 atoms, 243 k-points, 1,944-point k-mesh for the density of states): 11 s on 16 vCPUs (AMD EPYC).", "Together these used 15 vCPU-minutes."]}}